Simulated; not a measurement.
{"formula": "AgScF4", "space_group": "P2_1/c", "property": "lattice thermal conductivity", "of": {"temperature_K": 300}, "method": {"name": "the phonons' Boltzmann equation with three-phonon, four-phonon and isotope scattering, and wave-like tunnelling between branches, on forces from r²SCAN", "program": "The DFT code, phono3py 4.13 and FourPhonon 1.3, with our own scripts for the force constants", "known_error": "In our tests near 300 K, some in PBEsol, crystals that were too anharmonic for this method or had imaginary modes came out at 0.3 to 4 times the measured value."}, "notes": ["The crystal is taken as perfectly ordered, and any mixing of its elements on one kind of site, as in a solid solution, would usually lower the conductivity, and greatly if their masses differ widely.", "Wavevectors q are in the reciprocal axes of the conventional cell.", "The remaining notes are on the crystal's structure and ground state.", "r²SCAN puts Cu's and Ag's filled d levels too high, so such a compound's gap is typically 1 to 2 eV too narrow, and can close."], "caution": "Some of these results are doubtful; see the notes after them.", "structure": {"cell": {"a": 5.922, "b": 5.215, "c": 5.621, "beta": 99.43}, "sites": [["Ag", "2a", 0, 0, 0], ["Sc", "2d", 0.5, 0, 0.5], ["F", "4e", 0.1905, 0.1427, 0.3977], ["F", "4e", 0.3977, 0.6933, 0.2807]], "relaxed_in": "r²SCAN", "starting_structure": "a calculated one from the Alexandria database"}, "values": {"conductivity_W_per_m_K": null}, "ground_state": {"method": "r²SCAN", "program": "dft", "energy_above_hull_meV_per_atom": 25, "magnetic_order": "none"}, "notes_on_the_results": {"notes": ["The conductivity isn't settled, since at 300 K the calculated widths of its phonons are on average 20.0% of their frequencies, counting none as over 100%, and we trust this perturbation theory only up to 8%. Without four-phonon scattering, whose calculated rates are unsure once they are so high, the mean width would be 10.3%. The fitted force constants give no imaginary phonon.", "The solution itself came to 1.11 W/(m K), as a mean over directions. That and the figures below may be far off, and count as no values. In our tests, crystals that were too anharmonic mostly came out at 0.4 to 0.9 times their measured conductivities, but CuI at 4 times. The force constants were fitted to the forces in 118 randomly displaced supercells, with Born charges found by perturbation theory with r²SCAN.", "By direction, the solution came to 0.72 W/(m K) along a, 1.25 along b and 1.37 along c.", "The heat capacity is 2.53 MJ/(m³ K). In displacements as large as classical thermal motion's, the cubic forces are 24% of the harmonic ones. The strongest bonds set that figure, which says little of a loosely held atom. Over all the modes, most of which carry little heat, the phonons' widths are on average 20.0% of their frequencies, and would be 10.3% without four-phonon scattering. Four-phonon collisions make 27% of the scattering of those that carry the heat.", "Half of the heat is carried by phonons below 267 cm⁻¹, and nine tenths below 455, in a spectrum that reaches 627. Half is carried by free paths of over 0.69 nm, in modes that hold 8.4% of the heat capacity. Half is carried by phonons that are faster than 2.3 km/s, and half by those that live longer than 0.25 ps. These medians follow whichever modes still carry the heat, so more scattering can raise them.", "By frequency, in steps of 100 cm⁻¹ from zero, the shares of the heat are 23, 20, 11, 32, 6 and 7%, with 1% above 600. By branch, counted from the lowest at each wavevector, the first 6 carry 2, 1, 1, 4, 5 and 3%, and the other 30 together 84%.", "These are the 8 modes with the largest shares of the heat on this mesh of 729 wavevectors, each with its number of equivalent wavevectors, its frequency, speed and lifetime, and their joint share: branch 4 at q = (1/9, 0, 0), ×2, 24 cm⁻¹, 3.6 km/s, 2.7 ps, 0.8%; branch 1 at q = (0, 1/9, 0), ×2, 15 cm⁻¹, 1.9 km/s, 4.6 ps, 0.4%; branch 1 at q = (0, 0, 1/9), ×2, 8 cm⁻¹, 1.1 km/s, 13 ps, 0.4%; branch 5 at q = (0, 1/9, 1/9), ×4, 47 cm⁻¹, 3.4 km/s, 0.83 ps, 0.4%; branch 2 at q = (1/9, 0, 0), ×2, 14 cm⁻¹, 1.9 km/s, 4.3 ps, 0.3%; branch 5 at q = (1/9, 1/9, −1/9), ×4, 55 cm⁻¹, 3.1 km/s, 0.87 ps, 0.3%; branch 1 at q = (0, 1/9, 1/9), ×4, 16 cm⁻¹, 1.7 km/s, 1.8 ps, 0.2%; branch 32 at q = (0, 0, 1/9), ×2, 471 cm⁻¹, 10 km/s, 0.21 ps, 0.2%. The modes nearest Γ also stand for the longer waves that the mesh misses, so their shares, and those of the lowest frequencies, depend on the mesh. The four-phonon rates are sampled at random, so the lifetime and share of a mode that is scattered mostly that way can be far off.", "It would be 23% higher without four-phonon scattering, the same with one isotope of each element, and the same by relaxation times. Tunnelling between modes gives 55% of it, or 0.61 W/(m K), which is left out of the shares of the heat above. In grains of 100 nm, whose walls scatter every phonon, it is 1.11 W/(m K), or 100% as much. That includes 0.61 W/(m K) of tunnelling, which was calculated again with the walls' scattering added to the modes' widths. Of the heat in those grains, tunnelling aside, half is carried below 267 cm⁻¹ and nine tenths below 456, and the lowest three branches carry 4%. With tunnelling, the conductivity within such a grain is 0.72 W/(m K) along a, 1.24 along b and 1.37 along c. Tunnelling isn't calculated again for the mean values without four-phonon scattering and with one isotope of each element, but is held at 0.61 W/(m K).", "By the fitted force constants, the lowest optical mode at Γ is 22 cm⁻¹, with 88% of its kinetic energy on Ag; and the lowest mode of the waves that double the cell, at q = (1/2, 1/2, 1/2), is 12 cm⁻¹, with 96% of its kinetic energy on Ag. Under 40 cm⁻¹ the fit can be off by tens of cm⁻¹, and can hide a weak instability. A mode can be low because its atoms are heavy, so these shares needn't show which atom is held most loosely.", "At 300 K its phonons are strongly damped. Heat then also shifts their frequencies, which is left out, and can change the value by a third or more.", "A separate calculation of its harmonic spectrum, by frozen waves, found no imaginary mode at its own wavevectors."]}, "run_times": {"this_property": ["Drawing of randomly displaced supercells: 2 s on 4 vCPUs (AMD EPYC).", "r²SCAN single point, 26 runs: from 7 s to 17 s (both of those: 60 atoms, 6 k-points) on 16 vCPUs (AMD EPYC), summing to 4.6 min.", "r²SCAN single point, 96 runs: from 8 s (36 atoms, 4 k-points) to 26 s (48 atoms, 2×2×2 k-mesh) on 4 vCPUs (AMD EPYC), summing to 24 min.", "r²SCAN DFPT permittivity and Born charges with their ground state (12 atoms, 90 k-points, further k-points of its own for the field's response): 32 s on 16 vCPUs (AMD EPYC).", "phono3py and FourPhonon, phonon Boltzmann transport with three-phonon scattering and randomly sampled four-phonon processes, after a fit of force constants to given forces (12 atoms, 729 three-phonon q-points): 6.7 min on 16 vCPUs (AMD EPYC).", "Together these used 4.8 vCPU-hours."]}}